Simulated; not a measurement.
{"film": "amorphous InGaZnO₄", "defect": "an oxygen vacancy", "method": "Plane-wave PAW DFT in VASP 6.6.1, with the potentials In_d, Ga_d_GW, Zn, O and H, at 450 eV, in a periodic amorphous cell of about 72 metal atoms, made self-consistent at the one k-point (¼, ¼, ¼). Each run begins with a rough one in PBEsol, which in a charged cell gives a BRMIX warning, as it starts from neutral atoms. Every run is a single point at a structure that r²SCAN relaxed in our DFT code, in a cell that a learned potential had quenched. A defect's structure is a minimum from a search about one site. It needn't be the lowest there, nor its charge the stable one. The cell has one defect for about 100 O, and a uniform background cancels any charge. Its O are matched to the perfect film's by the least movement, which also names any vacant site, and a distance from the defect is from the nearest of that site and its H. The O K edge is the absorption of X-rays by one O's 1s electron, in the dipole approximation, as the mean of three polarisations. The cell is made self-consistent, without spin, with a whole 1s electron or half of one taken from that O and from the cell, in the meta-GGA r²SCAN or LAK. With that density held, the empty levels are found at four special k-points. A line's energy is its level, plus the cost in total energy of the whole hole in the same functional, plus one constant for each method, which puts crystalline ZnO's highest peak at 537.6 eV, the median of seven published spectra, which span 1.1 eV. Lines are Gaussians, 1 eV wide at half height, and there are no vibrations or excitations of a second electron. Everything is for 528 to 548 eV. The edge is where the cross-section first reaches 0.25 Mb, the mean energy is weighted by it, and a peak is a maximum that stands out by 3% of the highest. An initial-state shift is the depth of r²SCAN's 1s level with no hole, less the mean in the perfect cell. For that, the levels of the half of the atoms that lie furthest from the defect are aligned with the perfect cell's. The O is the hydroxyl's, or at a vacancy the one within 4 Å whose level the vacancy changes most, up or down. It's compared with the O at the same site of the perfect film. A film's spectrum would be the mean over all its O. The initial-state shifts aren't corrected for the charged defect's periodic images or background. In, Ga and Zn count as bonded to O within 2.65, 2.35 and 2.5 Å, and to H within 2.45, 2.2 and 2.25, and H to O within 1.3.", "film's_making": "The film is modelled by 8 cubic, periodic and stoichiometric cells of 168 atoms, with no surface and no hydrogen of their own. A learned potential cooled each from a melt, at 10 K/ps from 1,900 to 700 K, at no pressure. r²SCAN relaxed the cells to zero pressure, though a cube keeps a shear stress of about 1 GPa, and aged them: it put a vacancy (neutral, and +2) or a proton at each O, or a hydride beside each metal atom, relaxed, undid that and relaxed again, and kept any form that was over 0.04 eV lower with no O–O or metal–metal bond. A wider search can still find lower ones. A sputtered or ALD film isn't made so, and its structure may differ.", "known_errors": "At three sites in r²SCAN with a whole hole, a 3×3×3 mesh in place of the four k-points changed the cross-section by 1% on average, and moved the edge and peaks by at most 0.1 eV, though a faint peak can come or go. No larger cell was tried, and no second code has repeated a spectrum.", "lab_check": "Six measured peaks of crystalline β-Ga₂O₃, In₂O₃ and Mg(OH)₂ were compared with our nearest ones. On the scale that we had fixed beforehand, from the highest peaks of ZnO and MgO, r²SCAN's with a whole hole were 1.0 eV off on average, or 30% of the peaks' spacing, which misses our bar of 15%. That matched different peaks of MgO, so after seeing the spectra we set the scale here on ZnO alone. On it the miss is 0.5 eV (15%) with a whole hole in either functional, which is no fresh test. Half a hole does as well on the oxides, but gives no separate first peak in the hydroxide. The heights weren't checked, and we found no measured spectrum of a film like these or of a defect.", "series": "O K edges: oxygen vacancies in amorphous InGaZnO₄", "cell": {"name": "cell 4, site 92", "atoms_with_no_defect": "In24 Ga24 Zn24 O96", "side_Å": 12.96, "film's_density_g/cm³": 5.84}, "charge": "+2", "metals_about_the_vacant_site_in_the_perfect_film": "In2GaZn", "atoms_within_4_Å_of_the_defect_or_described_below,_by_their_numbers_in_this_cell,_xyz_in_Å": "the vacant site: 0.00 0.00 0.00; O 84: 1.82 0.86 -0.83; In 10: -1.81 -0.22 1.33; O 92: -1.67 1.59 0.18; In 16: 0.29 2.31 -0.09; Zn 53: 2.43 -0.64 0.12; Ga 35: -0.76 -1.57 -2.30; O 126: -0.50 0.42 2.86; O 162: -0.98 -2.63 -0.87; O 110: 0.98 -1.10 -2.73; O 100: 1.95 -2.37 0.66; O 153: -1.75 -0.10 -2.63; Ga 45: 1.30 0.78 -2.78; O 131: 0.37 2.35 -2.25; O 148: 1.58 2.48 1.64; O 82: 2.76 -0.31 2.10; O 146: -3.48 -0.55 -0.06; In 20: 1.50 0.98 3.11; O 75: -1.81 -1.97 2.38; In 23: -3.00 1.28 -1.60; In 14: 1.01 -3.60 -0.63", "O": "atom 92", "is": "the most changed O within 4 Å", "neighbours_(and_how_many_O_each_metal_has)": "Zn at 2.06 Å (4 O), In at 2.11 Å (5 O), In at 2.15 Å (5 O), In at 2.24 Å (6 O)", "from_the_defect_Å": 2.32, "in_the_perfect_film": "Zn at 1.91 Å (4 O), In at 2.09 Å (5 O), In at 2.18 Å (6 O), In at 2.27 Å (6 O)", "moved_from_there_Å": 0.36, "initial-state_shift_in_r²SCAN_eV": 1.08, "of_which_the_change_from_the_perfect_film_eV": 0.81, "absorption_in_the_perfect_film": {"cross-section_in_Mb_at_every_0.5_eV_from_528_eV": {"r²SCAN, whole hole": "0.00 0.00 0.00 0.00 0.00 0.00 0.01 0.06 0.19 0.43 0.70 1.04 1.28 1.18 0.84 0.60 0.60 0.67 0.80 0.80 0.58 0.47 0.54 0.68 0.68 0.59 0.55 0.50 0.42 0.40 0.39 0.34 0.31 0.29 0.29 0.29 0.28 0.30 0.37 0.40 0.42", "r²SCAN, half a hole": "0.00 0.00 0.00 0.00 0.00 0.01 0.05 0.12 0.25 0.40 0.60 0.92 1.27 1.32 0.96 0.70 0.67 0.82 1.03 0.91 0.69 0.65 0.71 0.82 0.79 0.75 0.72 0.62 0.58 0.54 0.45 0.40 0.36 0.35 0.34 0.32 0.32 0.38 0.43 0.45 0.47", "LAK, whole hole": "0.00 0.00 0.00 0.00 0.00 0.00 0.02 0.08 0.23 0.48 0.75 1.08 1.29 1.14 0.77 0.58 0.59 0.62 0.72 0.71 0.53 0.46 0.55 0.67 0.63 0.55 0.53 0.48 0.41 0.40 0.38 0.33 0.29 0.28 0.28 0.29 0.29 0.31 0.36 0.39 0.40"}, "peaks_in_eV_(and_Mb)": {"r²SCAN, whole hole": "534.1 (1.29), 537.2 (0.84), 539.7 (0.70)", "r²SCAN, half a hole": "534.3 (1.36), 537.1 (1.03), 539.6 (0.82)", "LAK, whole hole": "534.0 (1.29), 537.2 (0.75), 539.6 (0.68)"}, "edge_eV": {"r²SCAN, whole hole": 532.13, "r²SCAN, half a hole": 531.99, "LAK, whole hole": 532.05}, "mean_energy_eV": {"r²SCAN, whole hole": 538.47, "r²SCAN, half a hole": 538.68, "LAK, whole hole": 538.41}}, "absorption_with_the_defect": {"cross-section_in_Mb_at_every_0.5_eV_from_528_eV": {"r²SCAN, whole hole": "0.00 0.00 0.00 0.00 0.00 0.01 0.07 0.14 0.28 0.68 1.13 1.22 1.13 1.04 0.81 0.56 0.45 0.54 0.63 0.66 0.68 0.65 0.62 0.63 0.62 0.57 0.48 0.41 0.37 0.34 0.33 0.33 0.31 0.30 0.29 0.26 0.27 0.28 0.31 0.36 0.40", "r²SCAN, half a hole": "0.00 0.00 0.00 0.00 0.00 0.02 0.09 0.20 0.39 0.71 1.04 1.17 1.18 1.24 1.05 0.68 0.57 0.64 0.75 0.83 0.82 0.79 0.82 0.83 0.78 0.70 0.61 0.54 0.48 0.46 0.44 0.39 0.35 0.34 0.31 0.31 0.30 0.33 0.37 0.40 0.44", "LAK, whole hole": "0.00 0.00 0.00 0.00 0.00 0.03 0.10 0.16 0.35 0.82 1.17 1.14 1.08 0.96 0.71 0.52 0.48 0.55 0.58 0.61 0.66 0.65 0.61 0.61 0.59 0.52 0.45 0.40 0.35 0.33 0.33 0.33 0.31 0.28 0.27 0.27 0.28 0.30 0.32 0.36 0.39"}, "peaks_in_eV_(and_Mb)": {"r²SCAN, whole hole": "533.3 (1.23), 537.9 (0.68)", "r²SCAN, half a hole": "534.5 (1.24), 537.7 (0.83), 539.3 (0.84)", "LAK, whole hole": "533.1 (1.19), 538.2 (0.66)"}, "edge_eV": {"r²SCAN, whole hole": 531.94, "r²SCAN, half a hole": 531.68, "LAK, whole hole": 531.82}, "mean_energy_eV": {"r²SCAN, whole hole": 538.11, "r²SCAN, half a hole": 538.25, "LAK, whole hole": 538.05}}, "change_from_the_perfect_film_eV": {"edge": {"r²SCAN, whole hole": -0.19, "r²SCAN, half a hole": -0.31, "LAK, whole hole": -0.22}, "mean energy": {"r²SCAN, whole hole": -0.36, "r²SCAN, half a hole": -0.43, "LAK, whole hole": -0.36}}, "run_times": ["r²SCAN ground state, with core levels and field gradients, in VASP, 2 runs (167 to 168 atoms): 925 to 1,881 s each on 16 vCPUs (AMD EPYC, Intel Xeon).", "r²SCAN single point with a core hole, and its absorption at that density, in VASP, 2 runs (167 to 168 atoms): 2,211 to 2,610 s each on 16 vCPUs (AMD EPYC).", "r²SCAN single point with half a core hole, and its absorption at that density, in VASP, 2 runs (167 to 168 atoms): 1,997 to 2,814 s each on 16 vCPUs (AMD EPYC, Intel Xeon).", "LAK single point with a core hole, and its absorption at that density, in VASP, 2 runs (167 to 168 atoms): 2,168 to 2,770 s each on 16 vCPUs (AMD EPYC, Intel Xeon).", "LAK ground state, with core levels and field gradients, in VASP, 2 runs (167 to 168 atoms): 694 to 911 s each on 16 vCPUs (AMD EPYC, Intel Xeon)."]}